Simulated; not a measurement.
{"formula": "Sc2Mg2Pd3", "space_group": "R-3m", "property": "relaxed structure and formation energy", "method": {"name": "r²SCAN", "program": "dft", "known_error": "On alloys and other crystals with few anions or none in our tests, it missed measured formation enthalpies by 0.05 eV per atom and volumes by 1.5% on average. Its competing phases and elements may have used any of our builds. Put on one zero, their energies agreed within 0.13 meV per atom in nine of ten, but about one magnetic run in fifty ended in another state."}, "notes": ["A learned potential took the relaxation's first steps, and DFT finished it. No distortion of lower symmetry was looked for, except any that an order of spins or orbitals brings, so the crystal may be unstable against one.", "The hull is built from a list of measured and predicted phases of these elements, in the same method. Most of those were relaxed by a learned potential and then loosely by DFT, which in a few left the potential's cell as it was.", "In our tests the cohesive energies of 22 transition metals missed by 0.4 eV per atom on average, and a compound carries its elements' errors in proportion.", "The states at the Fermi level are averaged over about 0.1 eV.", "A label such as Pd1 counts that element's sites, in the structure's order.", "The formation energy is relative to hcp Sc (ferromagnetic in r²SCAN, unlike the real metal; the moments lower that metal by about 40 meV per Sc atom), hcp Mg and fcc Pd (ferromagnetic in r²SCAN, unlike the real metal; the moments lower that metal by about 10 meV per Pd atom).", "Our list of phases has no other structure of this formula, so none was compared."], "structure": {"cell": {"a": 4.607, "c": 21.401}, "sites": [["Sc", "6c", 0, 0, 0.3834], ["Mg", "6c", 0, 0, 0.1305], ["Pd", "3a", 0, 0, 0], ["Pd", "6c", 0, 0, 0.2565]], "relaxed_in": "r²SCAN", "before_relaxation": {"source": "a calculated one from the Alexandria database", "space_group": "R-3m", "cell": {"a": 4.632, "c": 21.55}, "sites": [["Sc", "6c", 0, 0, 0.3834], ["Mg", "6c", 0, 0, 0.1302], ["Pd", "3a", 0, 0, 0], ["Pd", "6c", 0, 0, 0.2563]]}}, "values": {"formation_energy_eV_per_atom": -0.731, "energy_above_hull_meV_per_atom": 18, "cohesive_energy_eV_per_atom": 4.13, "band_gap_eV": 0.0, "states_at_fermi_level_per_eV_per_atom": 0.57, "unenhanced_sommerfeld_coefficient_mJ_per_K2_per_mol_of_atoms": 1.34, "density_g_per_cm3": 5.8, "volume_Å3_per_atom": 18.73, "magnetic_order": "none", "dimensions_of_bonding": 3, "is_polar": false, "nearest_neighbours_Å": {"Mg–Pd": 2.7, "Sc–Pd": 2.71}, "neighbours": {"Sc": "7 Pd (1 at 2.71, 3 at 2.72 and 3 at 2.87 Å), 3 Mg at 3.17 Å and 3 Sc at 3.41 Å", "Mg": "5 Pd (1 at 2.70, 1 at 2.79 and 3 at 2.90 Å), 3 Mg at 3.08 Å and 3 Sc at 3.17 Å", "Pd1": "2 Mg at 2.79 Å, 6 Sc at 2.87 Å and 6 Pd at 3.13 Å", "Pd2": "4 Mg (1 at 2.70 and 3 at 2.90 Å), 4 Sc (1 at 2.71 and 3 at 2.72 Å) and 3 Pd at 3.13 Å"}, "lowest_mixture_of_other_formulas": [{"formula": "Sc3MgPd4", "space_group": "R-3m", "share_of_atoms": 0.571, "formation_energy_eV_per_atom": -0.871, "structure_is_by_analogy": true}, {"formula": "ScMg3Pd2", "space_group": "Fd-3m", "share_of_atoms": 0.429, "formation_energy_eV_per_atom": -0.587, "structure_is_by_analogy": true}], "energy_above_that_mixture_meV_per_atom": 18}, "notes_on_the_results": {"notes": ["The relaxed crystal is itself among the listed phases, one from Alexandria.", "No lower state came from starting with parallel or opposed spins."]}, "run_times": {"relaxation_and_ground_state": ["The learned potential PET-MAD, first guess at the structure, which DFT may not use (7 atoms): 13 s on 4 vCPUs (AMD EPYC).", "r²SCAN single point, 9 runs: from 6 s (7 atoms, 256 k-points, light settings) to 19 s (14 atoms, 128 k-points, spin-polarised, light settings) on 4 vCPUs (AMD EPYC), summing to 1.8 min.", "r²SCAN single point, 2 runs (14 atoms, 128 k-points, spin-polarised, light settings): 13 s each on 16 vCPUs (AMD EPYC).", "r²SCAN relaxation (7 atoms, 320 k-points, 5 steps): 15 s on 4 vCPUs (AMD EPYC).", "r²SCAN single point with band energies (7 atoms, 392 k-points, bands at 168 k-points): 19 s on 4 vCPUs (AMD EPYC).", "Together these used 17 vCPU-minutes."]}}